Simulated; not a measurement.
{"formula": "TiFeCo2Ir2Ga2", "space_group": "P-4m2", "property": "magnetocrystalline anisotropy and orbital moments", "method": {"name": "r²SCAN with spin–orbit coupling, in the projected form, by second variation, summed by tetrahedra, without the spins' canting", "program": "dft", "known_error": "On 20 ferromagnetic metals in our tests, given their measured structures and orders, it had the measured easy direction for 16 and the anisotropy constant within a factor of two for 10, but another order can reverse its sign. r²SCAN has no unique form for spins that can tilt. On 60 random magnets with small cells, in the DFT code but with smearing, older PAW data and coarser k-meshes, the spin–orbit part in its multicollinear form, which we trust less, differed from the projected form's by a median of 21%, and had the other sign for 6."}, "notes": ["With so heavy an element, second variation can be a third off a self-consistent result.", "The anisotropy is for 0 K, and includes the dipolar energy. We haven't tested the orbital moments against measurements.", "An element's sites are numbered as they come in the structure.", "The remaining notes are on the crystal's structure and ground state.", "r²SCAN puts the magnetic metals Cr, Fe and Co too low in energy beside many of their compounds, so one that has been made can seem unstable, most of all where that element is among its competing phases.", "r²SCAN can give a metal moments that are too large, or that the real one lacks, and can choose the wrong order."], "structure": {"cell": {"a": 4.215, "c": 5.927}, "sites": [["Ti", "1a", 0, 0, 0], ["Fe", "1c", 0.5, 0.5, 0.5], ["Co", "2g", 0, 0.5, 0.2618], ["Ir", "2g", 0, 0.5, 0.7491], ["Ga", "1b", 0.5, 0.5, 0], ["Ga", "1d", 0, 0, 0.5]], "relaxed_in": "r²SCAN", "starting_structure": "a calculated one from the Open Quantum Materials Database"}, "values": {"anisotropy_constant_MJ_per_m3": -2.02, "anisotropy_energy_meV_per_magnetic_atom": -0.44, "easy_plane_at_right_angles_to": "c", "direction_is_clear_of_the_k_point_error": true, "field_that_turns_it_out_of_the_plane_T": 7.6, "spin_magnetisation_T": 0.66, "orbital_moments_μB": {"spins along c": {"Ti": -0.007, "Fe": 0.084, "Co": 0.023, "Ir": 0.01, "Ga1": 0.003, "Ga2": -0.005}, "spins along a": {"Ti": -0.011, "Fe": 0.087, "Co": 0.021, "Ir": 0.01, "Ga1": -0.003, "Ga2": -0.002}}}, "ground_state": {"method": "r²SCAN", "program": "dft", "energy_above_hull_meV_per_atom": 25, "magnetic_order": "ferromagnetic"}, "notes_on_the_results": {"notes": ["Spin–orbit coupling is added to the collinear state by second variation. In r²SCAN the spin moments within atomic spheres are Ti −0.19, Fe 3.17, Co 1.55, Ir 0.21 μB. The magnetic atoms are taken to be those of Fe and Co.", "The spins lie in the plane at right angles to c. Along c they cost 0.44 meV per magnetic atom more, so K = −2.02 MJ/m³, to within about 0.14 from the k-points and how they are summed.", "In meV per magnetic atom, the energy along a less that along c is made of −0.47 from spin–orbit coupling in second variation with smearing, +0.03 from removing the smearing and −0.01 from the dipolar fields between the atoms (without a sample's shape). Half the change in each element's spin–orbit energy is Ti +0.01, Fe +0.00, Co −0.06, Ir −0.33, Ga +0.00. That splits what two elements cause together equally between them, and would add up to the first part if second order were exact.", "Orbital moments are means over a site's atoms, projected on orthogonalised (Löwdin) atomic orbitals, in second variation, and positive where parallel to the atom's spin.", "As a magnet it has no easy axis, and so no magnetic hardness.", "The dipolar part is summed over the spin density of the run without spin–orbit coupling. It leaves out each atom's field on itself, taking an atom to be all the points that lie nearest to it.", "In its projected form, r²SCAN sees the spin density only along the direction that is being tested, so a tilt of the spins away from that direction has no exchange field. Symmetry lets the spins cant when they lie along some of these directions. The projected form leaves out the energy of that canting, which can exceed the whole anisotropy, and reverse its sign.", "The finest k-mesh has 15,309 points. The directions' energies are summed on it by tetrahedra, which have no smearing but converge more slowly with the k-mesh. The density, the spin and orbital moments and the elements' shares have a Gaussian smearing of 0.1 eV. The PAW data and the cutoff, of 627 eV, are the defaults of the DFT code."]}, "run_times": {"this_property": ["r²SCAN single point (8 atoms, 567 k-points, spin-polarised): 47 s on 4 vCPUs (Intel Xeon).", "NumPy and SciPy, dipolar sum over the spin density: 5 s on 4 vCPUs (Intel Xeon).", "r²SCAN single point with force-theorem magnetic anisotropy, continued from the converged state, 2 runs (8 atoms, 567 k-points, spin-polarised): 7.6 min (4,536-point k-mesh for the non-self-consistent bands) and 15 min (15,309-point k-mesh for the non-self-consistent bands) on 4 vCPUs (Intel Xeon).", "Together these used 93 vCPU-minutes."]}}